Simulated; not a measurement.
{"formula": "Sr3Cu2As4", "space_group": "C2/m", "property": "relaxed structure and formation energy", "method": {"name": "r²SCAN", "program": "dft", "known_error": "On compounds other than oxides and halides in our tests, it missed measured formation enthalpies by 0.06 eV per atom and volumes by 1.6% on average. Its competing phases and elements may have used any of our builds. Put on one zero, their energies agreed within 0.13 meV per atom in nine of ten, but about one magnetic run in fifty ended in another state."}, "notes": ["A learned potential took the relaxation's first steps, and DFT finished it. No distortion of lower symmetry was looked for, except any that an order of spins or orbitals brings, so the crystal may be unstable against one.", "The hull is built from a list of measured and predicted phases of these elements, in the same method. Most of those were relaxed by a learned potential and then loosely by DFT, which in a few left the potential's cell as it was.", "In our tests the cohesive energies of 22 transition metals missed by 0.4 eV per atom on average, and a compound carries its elements' errors in proportion.", "A label such as Sr1 counts that element's sites, in the structure's order.", "The formation energy is relative to fcc Sr (ferromagnetic in r²SCAN, unlike the real metal; the moments lower that metal by about 8 meV per Sr atom), fcc Cu and black As (not its usual form).", "Our list of phases has no other structure of this formula, so none was compared."], "caution": "Some of these results are doubtful; see the notes after them.", "structure": {"cell": {"a": 11.717, "b": 4.253, "c": 8.829, "beta": 102.44}, "sites": [["Sr", "2a", 0, 0, 0], ["Sr", "4i", 0.3562, 0, 0.34], ["Cu", "4i", 0.3713, 0, 0.7253], ["As", "4i", 0.0831, 0, 0.3623], ["As", "4i", 0.2833, 0, 0.9416]], "relaxed_in": "r²SCAN", "before_relaxation": {"source": "a calculated one from the Alexandria database", "space_group": "C2/m", "cell": {"a": 11.729, "b": 4.316, "c": 8.836, "beta": 102.16}, "sites": [["Sr", "2a", 0, 0, 0], ["Sr", "4i", 0.3539, 0, 0.3382], ["Cu", "4i", 0.3723, 0, 0.7237], ["As", "4i", 0.0805, 0, 0.3648], ["As", "4i", 0.2842, 0, 0.9441]]}}, "values": {"formation_energy_eV_per_atom": -0.894, "energy_above_hull_meV_per_atom": 45, "cohesive_energy_eV_per_atom": 3.63, "band_gap_eV": 0.0, "states_at_fermi_level_per_eV_per_atom": 0.04, "unenhanced_sommerfeld_coefficient_mJ_per_K2_per_mol_of_atoms": 0.09, "density_g_per_cm3": 5.33, "volume_Å3_per_atom": 23.87, "magnetic_order": "none", "dimensions_of_bonding": 3, "is_polar": false, "nearest_neighbours_Å": {"Cu–As": 2.36, "Sr–As": 3.14}, "neighbours": {"Sr1": "8 As (2 at 3.14, 4 at 3.27 and 2 at 3.47 Å) and 4 Cu at 3.33 Å", "Sr2": "8 As at 3.25 to 3.44 Å and 4 Cu (3 at 3.36 and 1 at 3.37 Å)", "Cu": "3 As at 2.36 Å [CuAs₃ trigonal plane]", "As1": "2 Cu at 2.36 Å (128° apart) and 6 Sr at 3.14 to 3.38 Å", "As2": "1 Cu at 2.36 Å, 2 As at 2.56 Å and 6 Sr at 3.27 to 3.47 Å"}, "shortest_distances_of_other_pairs_Å": {"Sr–Sr": 3.9}, "lowest_mixture_of_other_formulas": [{"formula": "SrCuAs", "space_group": "P6_3/mmc", "share_of_atoms": 0.667, "formation_energy_eV_per_atom": -0.944, "structure_is_from": "the Materials Project"}, {"formula": "SrAs3", "space_group": "C2/m", "share_of_atoms": 0.178, "formation_energy_eV_per_atom": -0.731, "structure_is_from": "the Materials Project"}, {"formula": "Sr3As4", "space_group": "Fdd2", "share_of_atoms": 0.156, "formation_energy_eV_per_atom": -1.151, "structure_is_from": "the Materials Project"}], "energy_above_that_mixture_meV_per_atom": 45}, "notes_on_the_results": {"notes": ["The states at the Fermi level are averaged over about 0.1 eV. Its bands overlap so little that this average may be what gives it most of them, so they and the Sommerfeld coefficient are only rough.", "Through its 8 As, Sr1 shares faces with 6 Sr, edges with 6 Sr and 4 Cu, and corners with 8 Sr and 2 Cu. Through its 8 As, Sr2 shares faces with 6 Sr, edges with 6 Sr and 4 Cu, and corners with 8 Sr and 5 Cu. Through its 3 As, Cu shares edges with 6 Sr, and corners with 6 Sr and 2 Cu (Cu–As–Cu 128°).", "The relaxed crystal is itself among the listed phases, one from Alexandria.", "No moments survive from a start with parallel spins.", "It has no gap, as the valence and conduction bands overlap, by at least 0.14 eV.", "Its bands, in r²SCAN, touch or overlap only slightly, and that functional can close a real gap."]}, "run_times": {"relaxation_and_ground_state": ["The learned potential PET-MAD, first guess at the structure, which DFT may not use (9 atoms): 26 s on 4 vCPUs (AMD EPYC).", "r²SCAN single point, 2 runs (9 atoms): 14 s (48 k-points, spin-polarised) and 14 s (162 k-points, light settings) on 4 vCPUs (AMD EPYC).", "r²SCAN single point, 2 runs (9 atoms): 9 s (162 k-points, spin-polarised, light settings) and 13 s (480 k-points) on 16 vCPUs (AMD EPYC).", "r²SCAN relaxation, 2 runs (9 atoms): 15 s (200 k-points, 6 steps) and 19 s (480 k-points, 4 steps) on 16 vCPUs (AMD EPYC).", "r²SCAN single point with band energies, 2 runs (9 atoms, 225 k-points): 12 s (bands at 44 k-points) and 23 s (bands at 314 k-points) on 16 vCPUs (AMD EPYC).", "r²SCAN single point with band energies (9 atoms, 225 k-points, bands at 30 k-points): 21 s on 4 vCPUs (AMD EPYC).", "Together these used 29 vCPU-minutes."]}}